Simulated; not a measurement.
{"formula": "CsTl2AsO4", "space_group": "Imm2", "property": "effective masses", "method": {"name": "r²SCAN without spin–orbit coupling or phonons, as the bare bands' conductivity masses, averaged over each edge's carriers at 300 K", "program": "The DFT code and BoltzTraP2 26.3.1", "known_error": "In our tests against HSE06 with spin–orbit coupling, r²SCAN's mean masses were 8% off for the electrons of 12 semiconductors and 13% off for the holes of nine, which were mostly too light."}, "notes": ["A carrier's mass is the harmonic mean over directions.", "The distance to the next band is the least at one k-point, among the states within 0.1 eV of the edge.", "Spin–orbit coupling on its heavy atoms can change the masses markedly.", "Coordinates of k are in the reciprocal axes of the conventional cell.", "The remaining notes are on the crystal's structure and ground state.", "The gap in r²SCAN is typically 20 to 30% too narrow, by our tests.", "With spin–orbit coupling a gap in r²SCAN is usually too narrow, so it needn't be nearer the real one than the gap without."], "structure": {"cell": {"a": 5.912, "b": 8.623, "c": 6.758}, "sites": [["Cs", "2a", 0, 0, 0], ["Tl", "4d", 0, 0.2238, 0.4979], ["As", "2b", 0, 0.5, 0.0185], ["O", "4c", 0.2604, 0, 0.3779], ["O", "4d", 0, 0.3358, 0.1567]], "relaxed_in": "r²SCAN", "starting_structure": "a calculated one, made by putting other elements into a structure from the Materials Project or the Crystallography Open Database and relaxing it with the learned potential PET-OMat"}, "values": {"electron_mass_mₑ": 0.46, "electron_masses_by_direction_mₑ": {"along b": 0.3, "along a": 0.5, "along c": 0.85}, "electron_density_of_states_mass_mₑ": 0.49, "effective_density_of_conduction_states_at_300_K_per_cm3": 8.7e+18, "conduction_bottom_at": "zone-boundary point k = (0, 1, 0)", "distance_to_the_next_conduction_band_eV": 1.54, "hole_mass_mₑ": 1.3, "hole_masses_by_direction_mₑ": {"along b": 0.63, "along c": 1.8, "along a": 6.3}, "hole_density_of_states_mass_mₑ": 2.5, "effective_density_of_valence_states_at_300_K_per_cm3": 1e+20, "valence_top_at": "zone-boundary point k = (0, 1, 0)", "distance_to_the_next_valence_band_eV": 0.28}, "ground_state": {"method": "r²SCAN", "program": "dft", "energy_above_hull_meV_per_atom": 29, "magnetic_order": "none"}, "run_times": {"this_property": ["r²SCAN single point with band energies, 3 runs (8 atoms, 4×4×4 k-mesh): from 7 s (bands at 1 k-point) to 16 s (bands at 93 k-points) on 4 vCPUs (Intel Xeon), summing to 36 s.", "r²SCAN single point with band energies, 4 runs (8 atoms, 4×4×4 k-mesh): from 5 s (bands at 251 k-points) to 8 s (bands at 201 k-points) on 16 vCPUs (AMD EPYC), summing to 25 s.", "BoltzTraP2, band interpolation and Boltzmann transport (8 atoms, 3 bands, 571 irreducible k-points): 21 s on 4 vCPUs (Intel Xeon).", "Together these used 10 vCPU-minutes."]}}